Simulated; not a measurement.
{"formula": "Ca4C3S", "space_group": "R3m", "property": "Bader charges", "method": {"name": "r²SCAN+rVV10, with Bader's analysis of the density", "program": "our DFT code", "known_error": "In our tests on over 100 crystals, our DFT code's and VASP's mean charges of an element differed by 0.01 e in the median, and by about 0.3 e at most, in perchlorates, where our DFT code's match a calculation with all the electrons."}, "notes": ["Sites are numbered by element in the order of the structure's list, and are given only where an element's atoms differ by 0.05 e or more.", "A Bader charge is not an oxidation state: in a salt it's usually smaller, and in an alloy it also counts how the atoms share the space.", "Our own script averages the atoms' charges, and gives any maximum of the density on a bond between two like atoms of a non-metal or metalloid to those atoms.", "Electrons between the atoms, as in an electride, count as an atom's unless the density has a maximum there."], "structure": {"cell": {"a": 4.012, "c": 36.623}, "sites": [["Ca", "3a", 0, 0, 0], ["Ca", "3a", 0, 0, 0.1512], ["Ca", "3a", 0, 0, 0.4092], ["Ca", "3a", 0, 0, 0.5768], ["C", "3a", 0, 0, 0.706], ["C", "3a", 0, 0, 0.7423], ["C", "3a", 0, 0, 0.7788], ["S", "3a", 0, 0, 0.2867]], "relaxed_in": "r²SCAN+rVV10", "starting_structure": "a calculated one from the Open Quantum Materials Database"}, "values": {"mean_charges_e": {"Ca": 1.16, "C": -1.02, "S": -1.59}, "charges_of_unlike_sites_e": {"Ca1": 1.5, "Ca2": 1.23, "Ca3": 1.38, "Ca4": 0.52, "C1": -0.86, "C2": -1.24, "C3": -0.95}, "mean_basin_volumes_Å3": {"Ca": 20.8, "C": 17.5, "S": 34.3}}, "ground_state": {"method": "r²SCAN+rVV10", "program": "our DFT code", "energy_above_hull_meV_per_atom": 101, "magnetic_order": "none"}, "run_times": {"this_property": ["Our DFT code, r²SCAN+rVV10 single point with Bader charges (8 atoms, 675 k-points): 28 s on 4 vCPUs (AMD EPYC)."]}}